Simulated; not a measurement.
{"formula": "Rb2Ag2SeS", "space_group": "Amm2", "property": "band gap", "method": {"name": "HSE06, without phonons or spin–orbit coupling, but for the values that name the coupling", "program": "dft", "known_error": "In our tests on 80 compounds of Cu or Ag, HSE06 missed the measured gap by 0.35 eV on average, and was usually too narrow."}, "notes": ["HSE06's band edges were sought on its k-mesh, at points where the ground state's bands lie at or near their edges, and where its own levels pointed to a narrower gap. So a place that symmetry doesn't fix is usually taken from those bands, and is only rough.", "Coordinates of k are in the reciprocal axes of the conventional cell."], "values": {"band_gap_eV": 2.62, "gap_type": "indirect", "valence_top_at": "zone-boundary point k = (0, 0, 1)", "conduction_bottom_at": "Γ", "least_direct_gap_eV": 2.69, "least_direct_gap_at": "near k = (0, 0, 0.1)", "band_gap_with_spin_orbit_eV": 2.59}, "structure": {"cell": {"a": 5.421, "b": 4.765, "c": 15.48}, "sites": [["Rb", "2a", 0, 0, 0], ["Rb", "2b", 0.5, 0, 0.3105], ["Ag", "4c", 0.2509, 0, 0.6493], ["Se", "2a", 0, 0, 0.7834], ["S", "2b", 0.5, 0, 0.5229]], "relaxed_in": "r²SCAN+rVV10", "starting_structure": "a calculated one from the Open Quantum Materials Database"}, "ground_state": {"method": "r²SCAN+rVV10", "program": "dft", "energy_above_hull_meV_per_atom": 45, "band_gap_eV": 2.01, "magnetic_order": "none"}, "notes_on_the_results": {"notes": ["The gap with spin–orbit coupling is HSE06's, less the 0.03 eV that the coupling takes from the gap in r²SCAN on this structure."]}, "run_times": {"this_property": ["HSE06 single point with band energies (6 atoms, 75 k-points, bands at 5 k-points): 26 s on 16 vCPUs (Intel Xeon).", "r²SCAN single point, 2 runs (6 atoms): 8 s (75 k-points) and 14 s (200 k-points) on 4 vCPUs (Intel Xeon).", "r²SCAN single point with band energies, 2 runs (6 atoms, 75 k-points): 10 s (bands at 18 k-points) and 19 s (bands at 82 k-points) on 4 vCPUs (Intel Xeon).", "r²SCAN+SOC single point with band energies (6 atoms, 75 k-points, with a search for the band edges over many further k-points): 48 s on 16 vCPUs (Intel Xeon).", "Together these used 23 vCPU-minutes.", "Of these, the runs added for a study of the band edges with spin–orbit coupling (methods run: r²SCAN, r²SCAN+SOC) used 16 vCPU-minutes.", "A calculation may also rest on runs that weren't added for it."]}}